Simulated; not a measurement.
{"formula": "FeIr2Zn", "space_group": "P4/mmm", "property": "magnetic moments under pressure", "method": {"name": "r²SCAN, from cells of slightly less and more volume with the shape and atoms relaxed, at 0 K", "program": "dft", "known_error": "In our tests of r²SCAN on three strongly magnetic metals, the net moment's fall with pressure was within 12% of the measured one in two of them, but three times too small in YFe₂, and in 29 crystals whose d ln m/d ln V was 1 or more, another meta-GGA found no magnetic order in half, and typically differed by a factor of two in the rest."}, "notes": ["The values leave out spin–orbit coupling.", "The remaining notes are on the crystal's structure and ground state.", "r²SCAN puts the magnetic metals Cr, Fe and Co too low in energy beside many of their compounds, so one that has been made can seem unstable, most of all where that element is among its competing phases.", "r²SCAN can give a metal moments that are too large, or that the real one lacks, and can choose the wrong order."], "caution": "The crystal's structure or ground state is in some doubt; see the notes after the results.", "structure": {"cell": {"a": 3.01, "c": 5.965}, "sites": [["Fe", "1a", 0, 0, 0], ["Ir", "2h", 0.5, 0.5, 0.2454], ["Zn", "1b", 0, 0, 0.5]], "relaxed_in": "r²SCAN", "starting_structure": "a calculated one from the Alexandria database"}, "values": {"log_moment_slope_with_log_volume": 0.25, "hydrostatic_bulk_modulus_GPa": 245}, "ground_state": {"method": "r²SCAN", "program": "dft", "energy_above_hull_meV_per_atom": 10, "magnetic_order": "ferromagnetic"}, "notes_on_the_results": {"notes": ["With 2% less and more volume (steps of 0.02 in ln V), and the shape and atoms relaxed, in the same magnetic order, the pressure changes by +5.15 and −4.67 GPa, which is a bulk modulus of 245 GPa. Each 1% of volume changes a by 0.32% and c by 0.36%.", "The integral of the spin density's size, which is 1.19 μB per atom, changes by −0.53% when squeezed and by +0.49% when stretched, so d ln m/d ln V is 0.25. The net moment changes by −0.010 and +0.008 μB per formula unit.", "The remaining notes are on the crystal's structure and ground state.", "The crystal's relaxation moved far from the starting structure.", "The crystal lies 10 meV per atom above another structure of this formula, one built by analogy with a form of FeRh₂Zn, in space group Fm-3m."]}, "run_times": {"this_property": ["r²SCAN relaxation in a fixed cell, 5 runs (4 atoms, 3,872 k-points, spin-polarised): from 11 s (1 step) to 16 s (3 steps) on 16 vCPUs (Intel Xeon), summing to 63 s."]}}